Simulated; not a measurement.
{"formula": "C14H15NO2", "space_group": "P2_1", "property": "orbital make-up of the electronic states", "method": {"name": "r²SCAN+rVV10, with Löwdin's projections of the states", "program": "our DFT code", "known_error": "In our tests on 61 crystals, our DFT code and VASP agreed within 0.05 eV on a centre and 1 point on a share nine times in ten, but another choice of orbitals often changes a share by 10 to 60% of itself, and typically moves a centre by 0.1 eV, or by 0.3 for an early metal's d and 0.7 for a metal's p."}, "notes": ["Our DFT code projects the states on free atoms' orbitals, made orthogonal by Löwdin's method, and our own script averages over energy, so counts and shares are approximate.", "A shell's centre is the mean energy of the middle 80% of its filled states, over all its element's atoms, and its marks are the means around their 10% and 90% points. Its count includes its share of the bonds, so a formally empty shell has one too.", "Energies are from the valence-band top, and states are counted down to −12 eV. A shell may have gaps between its marks, so its centre is a mean and needn't be a level. Weight in a distant band can pull a mark far out, and the centre too.", "The shares of the highest filled and the lowest empty state are means over any states that are degenerate with them. Those within 0.3 eV can differ, since a flatter band nearby can outweigh that state.", "The rest of the states lies in shells that aren't named, such as most elements' outer s, or in no orbital, as between the atoms.", "The remaining notes are on the crystal's structure and ground state.", "In a crystal of molecules, the gap in r²SCAN+rVV10 was typically 35 to 45% narrower than by G₀W₀ in our tests."], "caution": "Some of these results are doubtful; see the notes after them.", "structure": {"cell": {"a": 9.255, "b": 6.027, "c": 10.285, "beta": 115.01}, "sites": [["C", "2a", 0.0111, 0, 0.355], ["C", "2a", 0.1049, 0.2131, 0.3595], ["C", "2a", 0.1587, 0.9084, 0.0722], ["C", "2a", 0.1727, 0.9818, 0.9504], ["C", "2a", 0.2254, 0.7057, 0.1376], ["C", "2a", 0.2493, 0.0499, 0.6606], ["C", "2a", 0.2548, 0.85, 0.8916], ["C", "2a", 0.2664, 0.9688, 0.5262], ["C", "2a", 0.2893, 0.8692, 0.7692], ["C", "2a", 0.3072, 0.571, 0.0818], ["C", "2a", 0.3216, 0.6451, 0.9594], ["C", "2a", 0.3728, 0.6829, 0.7656], ["C", "2a", 0.417, 0.8348, 0.5624], ["C", "2a", 0.427, 0.6286, 0.6527], ["H", "2a", 0.0534, 0.4339, 0.7531], ["H", "2a", 0.0731, 0.5278, 0.5976], ["H", "2a", 0.0717, 0.3488, 0.4122], ["H", "2a", 0.0907, 0.2698, 0.2542], ["H", "2a", 0.0935, 1.0087, 0.1167], ["H", "2a", 0.1191, 0.1379, 0.9008], ["H", "2a", 0.1284, 0.1125, 0.6303], ["H", "2a", 0.2109, 0.6538, 0.2324], ["H", "2a", 0.3298, 0.1915, 0.7036], ["H", "2a", 0.3529, 0.4959, 0.5835], ["H", "2a", 0.3564, 0.4124, 0.1298], ["H", "2a", 0.4232, 0.7887, 0.4625], ["H", "2a", 0.4629, 0.4117, 0.9096], ["H", "2a", 0.4507, 0.065, 0.3009], ["H", "2a", 0.4821, 0.4446, 0.3798], ["O", "2a", 0.1308, 0.8418, 0.4366], ["O", "2a", 0.2676, 0.1512, 0.4395], ["N", "2a", 0.3919, 0.547, 0.8796]], "relaxed_in": "r²SCAN+rVV10", "starting_structure": "a measured one from the Crystallography Open Database"}, "values": {"filled_shells": {"C 2p": {"electrons_per_atom": 2.8, "centre_eV": -5.33, "lower_mark_eV": -9.4, "upper_mark_eV": -1.6}, "H 1s": {"electrons_per_atom": 0.7, "centre_eV": -5.94, "lower_mark_eV": -10.2, "upper_mark_eV": -2.8}, "O 2p": {"electrons_per_atom": 4.5, "centre_eV": -4.36, "lower_mark_eV": -9.5, "upper_mark_eV": -1.4}, "N 2p": {"electrons_per_atom": 3.6, "centre_eV": -6.31, "lower_mark_eV": -10.4, "upper_mark_eV": -1.2}}, "shares_within_0.3_eV_of_the_valence_band_top_percent": {"C 2p": 82, "N 2p": 9, "H 1s": 6, "O 2p": 1, "the rest": 1}, "shares_within_0.3_eV_of_the_conduction_band_bottom_percent": {"C 2p": 89, "H 1s": 4, "N 2p": 1, "the rest": 6}, "shares_of_the_highest_filled_state_percent": {"C 2p": 82, "N 2p": 11, "H 1s": 5, "O 2p": 1, "the rest": 1}, "shares_of_the_lowest_empty_state_percent": {"C 2p": 88, "H 1s": 4, "N 2p": 2, "the rest": 6}}, "ground_state": {"method": "r²SCAN+rVV10", "program": "our DFT code", "energy_above_hull_meV_per_atom": 168, "magnetic_order": "none"}, "notes_on_the_results": {"notes": ["What a shell has below the lowest energy that is counted, as in the 2s bands of N, O and F, is left out, so its count can be short. That limit may run through a band here, so the marks and centres of H 1s and N 2p may depend on it.", "The remaining notes are on the crystal's structure and ground state.", "Its volume ends 6% smaller than in the measured structure from which it began. The calculation leaves out thermal and zero-point expansion."]}, "run_times": {"this_property": ["Our DFT code, r²SCAN+rVV10 single point with density of states (64 atoms, 36 k-points, 378-point k-mesh for the density of states): 4.3 min on 16 vCPUs (Intel Xeon)."]}}